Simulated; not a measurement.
{"step": "AlCpI* → AlI* + (Cp)*", "abbreviations": {"Cp": "cyclopentadienyl, C5H5"}, "face": "NiAl(100)", "about": "Part of a network of reactions for the thermal atomic layer deposition of NiAl on itself. The slab was cut from the crystal at rev-vdW-DF2's lattice (a = 2.881 Å), and is 8.6 Å thick, with its lowest 57% of atoms held and Al outermost. In rev-vdW-DF2 its surface energy is 26% above that of the lowest face that was tried, (110), at chemical potentials midway between those of the film's equilibria with its two neighbouring solids. In rev-vdW-DF2's tests of this slab with Cl, CO and an adatom, a finer k-mesh than the energies' moved an energy of adsorption by up to 0.02 eV (1.4%), a wider cell (where the site was the same) by 0.007 eV (0.4%), and more held layers by 0.03 eV (1.9%), where the percentages are of those energies' mean size.", "method": "Plane-wave PAW DFT in our DFT code. rev-vdW-DF2 made the structures and vibrations, from starts that learned potentials proposed, and r²SCAN+rVV10, optB88-vdW and RPBE are single points on those structures. optB88-vdW is close kin to rev-vdW-DF2, so their agreement shows little, and RPBE has no dispersion, so it binds large fragments too weakly. A star marks what is adsorbed. Each fragment is alone in its cell on a clean face, where a film that grows is crowded and rough. Energies are electronic, with no zero-point energy unless they say so. The slab is Al48Ni36, with its lowest 48 atoms held, in a cell of 1.00 nm² by 27.5 Å, with a dipole correction. Its k-mesh is 2×2 shifted for structures and 3×3 shifted for energies, which are extrapolated from a Gaussian smearing of 0.2 eV. Each energy had a search for lower electronic states. rev-vdW-DF2's also tested for a magnet, and the other methods have spin only where it found one. Wavenumbers are with the slab held still, so by the reduced mass the stretch of a bond to one of its atoms is too low, by up to about half where that atom is much the lighter. Reactants and products are each at their lowest found, and apart, from runs that aren't among those timed here. Atoms count as bonded within 1.22 times the sum of their covalent radii plus 0.1 Å, and hollows of different stacking aren't told apart.", "search": "The learned potential PET-MAD began 32 scans, and refined the lowest, which it also tried at 24 other places. Another learned potential climbed from 32 copies of the lowest tops. A second search began from a low pose of AlCpI* that DFT had relaxed. DFT tried 3 of the lowest paths, and a lower one may exist. Moves between sites and conformers are taken to be faster than the step. One calculator jumped between all these structures, which is the likely cause of any warning on its trajectory's energy.", "known_errors": ["Against 15 barriers of small molecules on Ru, Rh, Ir and NiAl, derived from measurements (three are those of functionals that match molecular beams, one of them RPBE), the mean absolute error was 0.41 eV (46% of the mean size) in rev-vdW-DF2, 0.50 (55%) in r²SCAN+rVV10, 0.35 (39%) in optB88-vdW and 0.16 (18%) in RPBE. On average rev-vdW-DF2 put the 7 from the gas 0.56 eV (77%) too low, the 5 splittings on the surface 0.29 eV (31%) too low and the 3 recombinations 0.28 eV (22%) too high. In rev-vdW-DF2, 29 differences between them of over 0.2 eV (0.87 on average) were 58% off, and 86% had the right sign. So rev-vdW-DF2 missed our pass mark (0.2 eV and 25%, with differences under 50% off and 85% right in sign). RPBE met it. Trends between faces are barely tested. No measured case had a halogen, a precursor or a large ligand, or was on Mo or a silicide.", "In all 26 whole reactions that were checked against tabulated enthalpies (of metal halides, carbonyls and RuO₄), all four methods put the way from the gaseous precursor to the film too far uphill, by a mean 1.6 to 1.9 eV a molecule (47% to 57% of the mean size). Their spread doesn't show this error, and how it's shared among the steps is unknown.", "A random 162 steps were searched again on PET-MAD alone, about three times as hard and from another seed. In rev-vdW-DF2 its top was over 0.1 eV lower (about 14% of a typical barrier) in 24, and that much higher in 11. Only 10 of the lower ones were converged saddles that lead to the products, and those were at most 0.5 eV lower.", "As a test of the program alone, VASP made r²SCAN+rVV10 single points on the same structures for 1099 steps of smaller fragments without spin. Its barriers differed from our DFT code's by a mean 0.004 eV (0.6% of their mean size), and by at most 0.03."], "outcome": "The top is a saddle that was converged on DFT's forces, with a negative curvature along its mode. DFT relaxations from its two sides gave the structures before and after it. Those could stop at 0.05 eV/Å, so either may be a shelf and no true minimum.", "top_above_the_reactants_eV": {"rev-vdW-DF2": 0.56, "r²SCAN+rVV10": 0.65, "optB88-vdW": 0.54, "RPBE": 0.41, "range": "0.24 eV, 44% of their mean size (0.11 eV without RPBE)"}, "reaction_energy_eV": {"rev-vdW-DF2": -0.72, "r²SCAN+rVV10": -0.81, "optB88-vdW": -0.73, "RPBE": -1.21, "range": "0.49 eV, 56% of their mean size (0.09 eV without RPBE)", "signs": "agree"}, "rates": {"about": "By transition-state theory, at kT/h over the highest in free energy of the top and the two sides, with no tunnelling, diffusion or count of equivalent paths. Where two fragments meet, a constant is per site, and is to be multiplied by both coverages. The adsorbate's atoms vibrate harmonically on a rigid slab, with imaginary modes and those under 50 cm⁻¹ raised to that, which understates the entropy of what is loosely bound.", "°C": [200, 300, 400], "forward": {"rev-vdW-DF2_zero_point_change_to_the_top_eV": 0.01, "rev-vdW-DF2_prefactor_over_the_top_at_300_°C_per_s": "9.7e+12", "log10_rate_constant_per_s": {"rev-vdW-DF2": [6.9, 8.0, 8.8], "r²SCAN+rVV10": [5.9, 7.2, 8.1], "optB88-vdW": [7.1, 8.2, 8.9], "RPBE": [8.5, 9.3, 9.9], "range": [2.6, 2.1, 1.8], "range_without_RPBE": [1.2, 1.0, 0.8]}}, "backward": {"rev-vdW-DF2_zero_point_change_to_the_top_eV": -0.02, "rev-vdW-DF2_prefactor_over_the_top_at_300_°C_per_s": "2.6e+12", "log10_rate_constant_per_s": {"rev-vdW-DF2": [-0.9, 1.4, 3.1], "r²SCAN+rVV10": [-3.0, -0.3, 1.6], "optB88-vdW": [-0.9, 1.5, 3.1], "RPBE": [-4.7, -1.7, 0.5], "range": [3.8, 3.2, 2.6], "range_without_RPBE": [2.1, 1.8, 1.5]}}}, "in_rev-vdW-DF2": {"apart": {"AlCpI*": "Al to 3 Al; C to 1 Al (×4); I to 1 Al", "AlI*": "Al to 4 Al", "(Cp)*": "C to 1 Al (×5)"}, "along_the_path": {"before": {"eV_against_the_top_on_the_structures_mesh": -0.01, "parting_Al1–C2_Å": 2.25, "bonded": "Al to 2 Al; C to 1 Al (×3); I to 1 Al"}, "top": {"eV_against_the_top_on_the_structures_mesh": 0.0, "parting_Al1–C2_Å": 2.63, "bonded": "Al to 2 Al; C to 1 Al (×3); I to 1 Al"}, "after": {"eV_against_the_top_on_the_structures_mesh": -1.44, "parting_Al1–C2_Å": 5.11, "bonded": "Al to 4 Al; C to 1 Al (×5); I to 2 Al"}}, "at_the_top": {"bonds_to_the_slab_Å": {"Al1–Al(s)": [2.51, 2.62], "C6–Al(s)": [2.13], "C8–Al(s)": [2.0], "C10–Al(s)": [2.09], "I12–Al(s)": [2.8]}, "own_bonds_Å": {"C2–C4": 1.38, "C4–C6": 1.47, "C6–C8": 1.56, "C2–C10": 1.5, "C8–C10": 1.57, "Al1–I12": 2.79}, "bader_charge_e": -2.43, "bader_charges_e": {"Al1": 0.2, "C2": -0.19, "C4": -0.06, "C6": -0.53, "C8": -0.61, "C10": -0.56, "I12": -0.74}, "work_function_eV": {"clean": 4.22, "with_it": 3.94}, "largest_move_of_a_slab_atom_Å": 0.22, "wavenumbers_cm-1": "12i 33 65 113 118 143 182 196 238 272 308 360 554 567 674 694 770 814 843 894 906 965 974 1002 1030 1063 1139 1200 1218 1304 1457 2856 2930 2938 3032 3082", "structure_Å": "Al1 0.00 0.00 1.96; C2 -0.61 2.35 2.99; H3 -1.08 1.67 3.71; C4 0.73 2.67 2.99; H5 1.49 2.16 3.59; C6 1.02 3.80 2.11; H7 1.78 4.49 2.53; C8 -0.38 4.46 1.89; H9 -0.55 5.21 2.69; C10 -1.38 3.27 2.10; H11 -2.32 3.59 2.57; I12 2.56 -0.76 2.76; Al(s) 0.36 1.22 -0.20; Al(s) -1.31 -1.22 0.05; Al(s) 1.82 3.52 0.15; Al(s) -0.52 5.24 0.05; Al(s) -1.96 2.73 0.17; Al(s) 2.65 -0.40 -0.01"}}, "notes": ["Past the top further bonds part, to give Al* + (Cp)* + I*, so the path doesn't end at the equation's products, and any backward rate follows only from detailed balance."], "doubts": ["Some of these results are doubtful; see the notes after them."], "notes_on_the_results": {"doubts": ["AlCpI* has a ring that lies on the slab, and holds its Al by only one carbon, so it's well on the way to splitting."]}, "run_times": ["a search for a fragment's poses with the learned potential PET-MAD (96 atoms): 681 s on 16 vCPUs (AMD EPYC).", "a search for a step's saddles with the learned potential PET-MAD, 2 runs (96 atoms): 1,089 to 1,782 s each on 16 vCPUs (AMD EPYC, Intel Xeon).", "rev-vdW-DF2 search for a saddle and its ends in our DFT code, with the learned potential PET-MAD choosing the steps, 3 runs (96 atoms): 199 to 1,707 s each on 16 vCPUs (AMD EPYC, Intel Xeon).", "rev-vdW-DF2 relaxation of a slab in our DFT code (84 atoms): 53 s on 16 vCPUs (Intel Xeon).", "rev-vdW-DF2 single point on a slab in our DFT code, with a search for lower electronic states, 3 runs (84 to 96 atoms): 37 to 729 s each on 16 vCPUs (AMD EPYC, Intel Xeon).", "r²SCAN+rVV10 single point on a slab in our DFT code, with a search for lower electronic states, 2 runs (84 to 96 atoms): 130 to 192 s each on 16 vCPUs (AMD EPYC, Intel Xeon).", "optB88-vdW single point on a slab in our DFT code, with a search for lower electronic states, 2 runs (84 to 96 atoms): 73 to 74 s each on 16 vCPUs (Intel Xeon).", "RPBE single point on a slab in our DFT code, with a search for lower electronic states, 2 runs (84 to 96 atoms): 41 to 44 s each on 16 vCPUs (AMD EPYC, Intel Xeon).", "searches for saddles and their ends with a learned potential, and not DFT (96 atoms): 32 s on one shared H100.", "rev-vdW-DF2 force constants of an adsorbate by finite differences in our DFT code, 2 runs (96 atoms): 710 to 1,030 s each on 16 vCPUs (Intel Xeon)."]}